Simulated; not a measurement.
{"film": "CoAl", "face": "CoAl(110)", "precursor": "CoCl2", "co_reactants": ["AlCl3", "H2"], "about": "A calculated cycle of thermal atomic layer deposition (ALD), in growth on one face of the film itself, so it says nothing of nucleation on another material. Its values are calculated, and use a measurement only where they say so. The precursor and the process may never have been tried, and volatility wasn't calculated. * marks an adsorbed species, (g) a gas and (s) a solid. Formulas show which atoms are joined, and no multiple bonds.", "caveat": "In rev-vdW-DF2's tests of this slab with Cl, CO and an adatom, a finer k-mesh than the energies' moved an energy of adsorption by up to 0.02 eV (0.8%), a wider cell (where the site was the same) by 0.006 eV (0.3%), and more held layers by 0.04 eV (1.9%), where the percentages are of those energies' mean size. The clean slab has no moment in rev-vdW-DF2, but r²SCAN+rVV10 has a magnetic state that is 41 meV an atom lower, which isn't used.", "series": ["Thermal ALD on CoAl(110) with AlCl3 and then H2, in which the metal's precursor changes", "Thermal ALD on CoAl(110) from CoCl2, in which the co-reactant changes", "Thermal ALD from CoCl2 and AlCl3 and then H2, in which the film or its face changes"], "conditions": "CoCl2 at 10 Pa for 2 s, then AlCl3 at 100 Pa for 10 s, then H2 at 100 Pa for 10 s, each followed by 5 s in vacuum. Single CoCl2 units are in equilibrium with larger molecules, which are taken to land as such units with no barrier. Single AlCl3 units are in equilibrium with larger molecules, which are taken to land as such units with no barrier.", "method": {"slab": "The slab was cut from the crystal at rev-vdW-DF2's lattice (a = 2.839 Å), and is 6.2 Å thick, with its lowest 50% of atoms held and Al and Co outermost. It's the face that NiAl and RhAl have lowest in rev-vdW-DF2, and its surface energy is 5% above that of CoAl's own lowest, (210), at the middle of the film's range of chemical potentials.", "dft": "Plane-wave PAW DFT in our DFT code. Each adsorbed fragment and each step was calculated alone on a slab about 11 to 14 Å wide. Learned potentials proposed poses and paths, and rev-vdW-DF2 gave the structures and the adsorbates' harmonic vibrations. r²SCAN+rVV10, optB88-vdW and RPBE are single points on those. optB88-vdW is close kin to rev-vdW-DF2, so their agreement shows little. RPBE has no dispersion, and can leave a molecule unbound on those structures, which acts as a false barrier to its landing, so its kinetics means little for bulky precursors. r²SCAN+rVV10 would make this slab a magnet, so for states with a moment it ran without spin, and rev-vdW-DF2's change with spin was added. ", "network": "The steps were listed by rule: the loss of each ligand, the scissions of small fragments, chosen transfers of H and of ligands, and the ways to volatile products. A step outside that list may be faster. A metal complex or silane that any of our cycles doses is taken only in the pose in which it lands, even where a step makes it on the face. Some have a form that is lower by 0.2 to about 2 eV, so such a step can be far too slow. The co-reactant by itself runs on all this cycle's steps, which depend on the precursor's ligands, so its own deposit, and whether growth counts as self-limited, can differ greatly between cycles on one face.", "rates": "Harmonic transition-state theory, on the adsorbates' own modes less a saddle's lowest, with those under 50 cm⁻¹ raised to that, and ideal gases with their full entropy. There's no tunnelling, and equivalent paths count once. Diffusion and a molecule's landing in its adsorbed state are assumed to have no barrier. An atom joins or leaves a solid, with no barrier, as a bare adatom. On a flat face a lone one usually lies well above the solid, so the last ligand may leave more easily at a real step or island. A metal atom can also do so with one of the face's O, as at a kink, and in a further run with one halogen. Either can give etching, which may or may not be real. Where DFT's layers of a compound film's own elements, or of Al or Zn, gather into islands, atoms also pass straight between those and the solids, which can speed etching as well as growth, though a step's values are a lone adatom's. Other atoms first have to leave theirs.", "simulation": "Our own mean-field rate equations, with 15 sites a nm² and nothing fitted to measurements, ran from the clean face for up to 100 cycles. Residues can go on building up for thousands, so even a growth that isn't marked as still changing may later fall, or stop. By-products never return, one with a metal, Si or B but no C or H leaves no faster than its vapour pressure in that functional allows (where it isn't also a reactant, and the calculated solids and 100 Pa of O2 can make it up; RPBE's is often many powers of ten above the others', and can give false etching), and the face keeps its structure. In a cycle, residues stay on top and block the face, and a solid that their chemical potentials favour is only noted. The precursor was also run by itself, on the steps that all its cycles on this face share, and once more with its metal's carbides, nitrides, oxides and phosphides free to grow and one atomic layer of the film within reach. Any carbon of its own can also become graphite, with no barrier, in a third such run, and in no other. In those three its own O, and its N except on a nitride, are crowded as its other fragments are. No other solid has a surface of its own, so the model can miss the growth of an oxide that ends a real window. The cycles ended sooner only where they repeated exactly, or were very slow to integrate. Any others are marked as still changing if their deposit varied by over 5% plus 0.005 atoms a nm² in the last 30, unless they swing. A swing's mean can depend on the time steps. The metal and each calculated compound of the film's two elements can grow, with no barrier to nucleation or to mixing, though a bare metal atom reaches a compound only through its pure solid, and one atomic layer of the earlier film can react in each cycle, or in the whole of a reactant's run by itself. Many windows rest on that depth. Bare foreign adatoms that are under 1e-20 a site name no solid, unless the face also holds islands of them, or bare carbon chains.", "crowding": "A fragment's binding weakens as in DFT's layers of it, or of one with the same two or more atoms other than H, and steeply beyond the densest, which a small cell can make too sharp for a large ligand. Any other, and NH3, is raised by the layer's spreading pressure times its van der Waals footprint, and if it's volatile by at most its binding. Any attraction in DFT's layers is left out, unless single atoms gather into islands. A gas with a calculated vapour pressure counts as volatile above 1e-4 Pa, a sharp switch that can itself start or stop the growth. Only this cycle's own layers lend their curves, so another cycle on this face may crowd the same fragment differently. A molecule that may lie on top of the layer takes almost no room, so one that evaporates slowly can pile up past a layer. A metal complex's saddle is raised as its reactants are, and any other by the mean of its two sides. There are no hydrogen bonds between unlike species, so NH3 and H2O are hindered too much. In 5678 of our rev-vdW-DF2 calculations of a fragment or a saddle in a layer of another, made after this rule was chosen, the mean rise was 0.52 eV, and 0.80 eV by this rule, whose mean error was 0.50 eV (77% of the rises' mean size). 40% of those layers were of O, CO, Cl or F, and 75% on pure metals. A full layer can jam, since a step's products need their whole size in it, which can give a false lack of growth. Growth can be very sensitive to those sizes: making one residue 7% smaller cut one cycle's a hundredfold, and giving fragments that differ only in H their own sizes, in place of one, moved some onsets by over 200 K, in several functionals alike. The model also assumes that H crowds only H, that bare metal atoms crowd only each other, that a co-reactant's own O, N, halogen, Si, B, Al or Zn species crowd only each other (but for O beside a halide or oxide precursor), and that all the rest crowd each other. In DFT's layers those groups do crowd each other. The assumption stands in for a real layer's defects and for reactions on top of it, so the groups' amounts can add up to more than a real face holds. One further run has a single group."}, "checks_against_measurements": ["This model missed our pass mark against published processes (70% of each outcome right, and temperatures within 50 K, better than guessing their median and 75% in order). So did an earlier version, whose cases guided its changes. It ran at its own doses, on flat faces, and is fitted to no case, but wasn't built blind to any. Growth counted, self-limited or not, at any temperature that the paper tried, unless one foreign solid stayed favoured. The figures are rev-vdW-DF2's. Its new cases are too few for a pass. Of 6 processes that grew the metal, it grew it in 3, but all of those are just old cases with one more dose. In 6 that grew an oxide or a nitride, it grew no metal, but nothing else either. For 7 precursors, its temperatures of decomposition were a mean 219 K from the published ones (42% of the absolute temperature; +162 K with its sign), or 120 K (23%; +40 K) if their carbon can become graphite, against 85 K for guessing their median. Many of the published ones are only upper bounds, and one is disputed. On the old cases, which are no test of the changes, it grew the metal in 19 of the 24 that did (RPBE in 4, and rev-vdW-DF2 in 2 if every adsorbate crowds every other), and wrongly in 3 of the 11 that didn't. It was off by 78 K (16%; +58 K) in 18 lowest reported temperatures of growth, against 47 K for guessing, and by 267 K (50%; +255 K) in 8 of decomposition, or 126 K (24%; +37 K) with graphite, against 86 K. Temperatures outside 50 to 650 °C count as those ends, and without graphite 9 of the 15 precursors didn't decompose below 650 °C. Most of the processes that grew the metal burn the ligands of Ru, Rh or Ir, and none confirms the model's growth from a chloride, or of a silicide or an aluminide.", "Against the tabulated enthalpies of 26 whole reactions of 12 precursors (halides, carbonyls and RuO₄), for each molecule of precursor, the mean absolute error was 1.57 eV (47% of the mean size) in rev-vdW-DF2, 1.59 (47%) in r²SCAN+rVV10, 1.94 (57%) in optB88-vdW and 1.76 (52%) in RPBE. Every one was too far uphill in every method, so the methods' spread doesn't show this error. VASP repeated three of them in all but RPBE, and was a further 0.05 to 0.36 eV uphill (2% to 13% of the error). In rev-vdW-DF2, 93 differences between them of over 0.3 eV (5.1 on average) were 15% off, and 95% had the right sign. So rev-vdW-DF2 missed our pass mark (0.5 eV and 15%). For 3 that burn two precursors' ligands, the mean absolute error was 5.53 eV (8.9% of the mean size) in rev-vdW-DF2, 4.46 (7.1%) in r²SCAN+rVV10, 5.67 (9.1%) in optB88-vdW and 4.88 (7.8%) in RPBE. So rev-vdW-DF2 missed our pass mark (the same).", "Against 15 barriers of small molecules on Ru, Rh, Ir and NiAl, derived from measurements (three are those of functionals that match molecular beams, one of them RPBE), the mean absolute error was 0.41 eV (46% of the mean size) in rev-vdW-DF2, 0.50 (55%) in r²SCAN+rVV10, 0.35 (39%) in optB88-vdW and 0.16 (18%) in RPBE. On average rev-vdW-DF2 put the 7 from the gas 0.56 eV (77%) too low, the 5 splittings on the surface 0.29 eV (31%) too low and the 3 recombinations 0.28 eV (22%) too high. In rev-vdW-DF2, 29 differences between them of over 0.2 eV (0.87 on average) were 58% off, and 86% had the right sign. So rev-vdW-DF2 missed our pass mark (0.2 eV and 25%, with differences under 50% off and 85% right in sign). RPBE met it. Trends between faces are barely tested. No measured case had a halogen, a precursor or a large ligand, or was on Mo or a silicide.", "Against 9 binding energies of H, O and small molecules on Ru, Rh and Ir, derived from measurements, the mean absolute error was 0.33 eV (29% of the mean size) in rev-vdW-DF2, 0.49 (43%) in r²SCAN+rVV10, 0.33 (29%) in optB88-vdW and 0.29 (25%) in RPBE. In rev-vdW-DF2, all of them were too strong. RPBE's error is mostly that of NH₃ and two alkanes, which it binds too weakly or not at all. In rev-vdW-DF2, 7 differences between them of over 0.2 eV (0.61 on average) were 25% off, and 100% had the right sign. So rev-vdW-DF2 missed our pass mark (0.2 eV and 25%, with differences under 50% off and 85% right in sign). Trends between faces are barely tested. No measured case had a halogen, a precursor or a large ligand, or was on Mo or a compound."], "this_network": {"fragments": 19, "steps": {"with a saddle": 18, "with no saddle on their lowest proposed path": 3, "with an estimated top": 3, "dropped, since a fragment of theirs falls apart by itself": 1}, "layers": 5}, "how_steps_are_given": "Each functional's list is the reaction energy and the barrier (electronic, in eV), and log10 of the rate constant per second at 200, 300 and 400 °C. All are for the bare face, and count from reactants that lie apart, so crowding changes them. A rate is the constant times each reactant's coverage, and a landing's is for one site at its dose's pressure. The bonds and the prefactor are rev-vdW-DF2's, and the prefactor goes with the electronic barrier at 300 °C. The lists of fastest steps rank only scissions, chosen transfers and desorption, and not additions or most other reverse steps, which may be faster.", "cycle": {"simulation": "rev-vdW-DF2's at 275 °C", "outcome": "self-limited growth, off the film's composition", "its last cycle's balance for each Co atom, to two figures, without traces but with side reactions, which an endless supply of gas can make huge": "0.43 [CoCl2]2(g) + 0.14 CoCl2(g) + 0.92 H2(g) → Co(s) + 0.083 Cl2(g) + 1.8 HCl(g)", "route": "One closed route along that cycle's net flows, for one unit of Co. Others run beside it, so its net reaction needn't be the balance. On balance this route takes up no AlCl3.", "net": {"reaction": "1/2 [CoCl2]2(g) + H2(g) → Co(s) + 2 HCl(g)", "electronic energy, and free energy at 200, 300 and 400 °C with each gas at 1 bar, in eV": {"rev-vdW-DF2": [-0.72, -0.91, -0.95, -0.99], "r²SCAN+rVV10": [-0.2, -0.38, -0.43, -0.46], "optB88-vdW": [-0.54, -0.73, -0.77, -0.81], "RPBE": [-0.4, -0.59, -0.63, -0.67]}, "agreement": "The functionals agree on the sign at 300 °C, where they differ by up to 0.52 eV, or 75% of its mean size.", "by_other_methods": {"about": "Enthalpy at 298 K, partly from measurement. The gases and the solid's free atoms are in each method, in Gaussians, with rev-vdW-DF2's vibrations. The atoms condense by their elements' measured enthalpies of sublimation (CRC Handbook, 2000), and a compound forms from its elements in rev-vdW-DF2. It has no spin–orbit coupling, whose lowering of a heavy atom would put deposition further downhill. No rate or simulation uses it. Against the tabulated enthalpies of 12 reductions of gaseous halides and oxides by H₂, the mean absolute error was 0.46 eV (20% of the mean size) in ωB97M-V, 0.55 (23%) in ωB97M(2) and 0.35 (15%) in CCSD(T). So ωB97M-V missed our pass mark (0.5 eV and 15%). On the 26 reactions by which the slabs' methods were checked, the mean absolute error was 0.72 eV (21% of the mean size) in ωB97M-V, 0.85 (25%) in ωB97M(2) and 0.32 (9.4%) in CCSD(T). On the 3 that burn ligands, the mean absolute error was 1.68 eV (2.7% of the mean size) in ωB97M-V, 1.68 (2.7%) in ωB97M(2) and 0.32 (2.1%) in CCSD(T) (on the 1 that gave a value). No scored case had Rh or Ir. The double hybrid ωB97M(2) can break down on Ni and Co complexes: it gives 4.0 eV for Ni(CO)4 → Ni + 4 CO, over twice CCSD(T)'s 1.9. No scored case had Co.", "enthalpy_at_25_°C_eV": {"ωB97M-V": -0.28, "ωB97M(2)": -0.16}}}, "doses": [{"dose": "CoCl2", "sum": "1/2 [CoCl2]2(g) → Co(s) + 2 Cl*", "steps": [{"step": "[CoCl2]2(g) → 2 CoCl2*", "times": "1/2", "rev-vdW-DF2": [-4.54, 0.0, 3.7, 3.6, 3.3], "r²SCAN+rVV10": [-3.42, 0.0, 3.7, 3.5, 2.7], "optB88-vdW": [-4.41, 0.0, 3.7, 3.6, 3.1], "RPBE": [-2.47, 0.0, 3.1, 1.4, 0.1]}, {"step": "CoCl2* → CoCl* + Cl*", "note": "Its lowest proposed path had no saddle. Any further barrier is the height of a pose on that path over the lowest one.", "rev-vdW-DF2": [-0.54, 0.06, 13.0, 13.1, 13.1], "r²SCAN+rVV10": [11.3, 11.8, 12.2], "optB88-vdW": [-0.54, 0.02, 13.0, 13.1, 13.1], "RPBE": [-0.81, 0.0, 13.0, 13.1, 13.1], "log10_prefactor": 13.6}, {"step": "CoCl* → Co* + Cl*", "rev-vdW-DF2": [-0.03, 0.44, 7.5, 8.4, 8.9], "r²SCAN+rVV10": [-0.05, 0.41, 7.9, 8.6, 9.2], "optB88-vdW": [0.03, 7.2, 8.1, 8.7], "RPBE": [0.27, 0.76, 4.2, 5.6, 6.6], "bonds_at_the_saddle": "Co–Cl 2.59 Å", "log10_prefactor": 12.2}, {"step": "Co* → Co(s)", "note": "r²SCAN+rVV10's energy is left out, since the adatom's borrowed change with spin wouldn't cancel against the solid's own. That functional's simulation still uses it.", "reaction_energy_eV": {"rev-vdW-DF2": -0.96, "optB88-vdW": -0.91, "RPBE": -0.7}}]}, {"dose": "H2", "sum": "H2(g) + 2 Cl* → 2 HCl(g)", "steps": [{"step": "H2(g) → H2*", "rev-vdW-DF2": [-0.04, 0.0, 5.8, 5.7, 5.7], "r²SCAN+rVV10": [-0.04, 0.0, 5.8, 5.7, 5.7], "optB88-vdW": [-0.05, 0.0, 5.8, 5.7, 5.7], "RPBE": [0.0, 0.0, 5.8, 5.7, 5.7]}, {"step": "H2* → 2 H*, with no saddle by assumption", "note": "Many starts of H2* fell apart as they relaxed on the learned potential PET-MAD, so the simulation lets it split and rejoin with no saddle, beside any path that has one. DFT didn't test that.", "reaction_energy_eV": {"rev-vdW-DF2": -1.43, "r²SCAN+rVV10": -1.67, "optB88-vdW": -1.3, "RPBE": -1.2}}, {"step": "Cl* + H* → HCl*", "times": "2", "rev-vdW-DF2": [2.02, 2.03, -8.1, -4.3, -1.6], "r²SCAN+rVV10": [2.31, 2.31, -10.3, -6.1, -3.1], "optB88-vdW": [1.94, 2.0, -7.7, -3.9, -1.3], "RPBE": [1.63, 1.85, -6.1, -2.6, -0.2], "bonds_at_the_saddle": "Cl–H 1.33 Å", "log10_prefactor": 13.6}, {"step": "HCl* → HCl(g)", "times": "2", "rev-vdW-DF2": [0.26, 0.26, 11.4, 11.8, 12.0], "r²SCAN+rVV10": [0.26, 0.26, 11.4, 11.8, 12.0], "optB88-vdW": [0.28, 0.28, 11.2, 11.6, 11.8], "RPBE": [0.01, 0.01, 13.0, 13.1, 13.1], "log10_prefactor": 14.1}]}]}, "competing_reactions": {"fastest_steps_of_each_reactant_and_ligand": {"CoCl2*": [{"step": "CoCl2* → CoCl* + Cl*", "values": "as above"}, {"step": "CoCl2* + Al* → AlCl* + CoCl*", "note": "Its top is the highest of several saddles.", "rev-vdW-DF2": [-1.04, 0.05, 12.3, 12.4, 12.4], "r²SCAN+rVV10": [0.11, 11.6, 11.8, 12.0], "optB88-vdW": [-1.12, 0.02, 12.5, 12.6, 12.6], "RPBE": [-1.73, 0.0, 13.0, 13.1, 13.1], "bonds_at_the_saddle": "Co–Cl 2.16 Å, Cl–Al 3.11 Å", "log10_prefactor": 12.8}, {"step": "AlCl2* + CoCl2* → AlCl3* + CoCl*", "note": "Its top isn't a converged saddle, but is held where a learned potential's was.", "rev-vdW-DF2": [-0.14, 0.15, 11.1, 11.4, 11.6], "r²SCAN+rVV10": [7.8, 8.7, 9.3], "optB88-vdW": [-0.25, 0.07, 12.0, 12.2, 12.3], "RPBE": [-0.52, 0.0, 13.0, 12.9, 12.9], "log10_prefactor": 12.8}, {"step": "CoCl2* → CoCl2(g)", "rev-vdW-DF2": [3.05, 3.05, -14.4, -8.9, -5.1], "r²SCAN+rVV10": [2.42, 2.42, -7.7, -3.4, -0.4], "optB88-vdW": [2.95, 2.95, -13.3, -8.0, -4.3], "RPBE": [1.76, 1.76, -0.7, 2.4, 4.6], "log10_prefactor": 17.9}], "AlCl3*": [{"step": "AlCl3* → AlCl2* + Cl*, with no saddle by assumption", "note": "Many starts of AlCl3* fell apart as they relaxed on the learned potential PET-MAD, so the simulation lets it split and rejoin with no saddle, beside any path that has one. DFT didn't test that.", "reaction_energy_eV": {"rev-vdW-DF2": -0.4, "r²SCAN+rVV10": -0.63, "optB88-vdW": -0.3, "RPBE": -0.29}}, {"step": "AlCl3* → AlCl2* + Cl*", "note": "Its top is the highest of several saddles.", "rev-vdW-DF2": [-0.4, 8.6, 9.3, 9.8], "r²SCAN+rVV10": [-0.63, 0.2, 10.2, 10.6, 10.9], "optB88-vdW": [-0.3, 0.43, 7.8, 8.6, 9.1], "RPBE": [-0.29, 0.48, 7.2, 8.1, 8.8], "bonds_at_the_saddle": "Al–Cl 2.51 Å", "log10_prefactor": 12.4}, {"step": "AlCl3* + CoCl2* → AlCl4* + CoCl*", "note": "Its top isn't a converged saddle, but is held where a learned potential's was.", "rev-vdW-DF2": [-0.6, 0.7, 2.7, 4.1], "r²SCAN+rVV10": [0.0, 2.1, 3.6], "optB88-vdW": [-0.54, 0.6, 2.7, 4.1], "RPBE": [-0.69, 1.08, 0.8, 2.8, 4.2], "log10_prefactor": 12.3}, {"step": "AlCl3* → AlCl3(g)", "rev-vdW-DF2": [1.95, 1.95, -3.9, -0.4, 2.0], "r²SCAN+rVV10": [2.07, 2.07, -5.1, -1.5], "optB88-vdW": [1.96, 1.96, -4.0, -0.5, 1.9], "RPBE": [0.97, 0.97, 6.6, 8.2, 9.3], "log10_prefactor": 16.7}], "H2*": [{"step": "H2* → H2(g)", "rev-vdW-DF2": [0.04, 0.04, 11.6, 11.5, 11.4], "r²SCAN+rVV10": [0.04, 0.04, 11.7, 11.6, 11.5], "optB88-vdW": [0.05, 0.05, 11.5, 11.4, 11.3], "RPBE": [0.0, 0.0, 12.1, 11.9, 11.8], "log10_prefactor": 11.9}, {"step": "H2* → 2 H*", "rev-vdW-DF2": [-1.43, 0.07, 10.5, 10.5, 10.6], "r²SCAN+rVV10": [-1.67, 0.01, 11.1, 11.1, 11.1], "optB88-vdW": [-1.3, 0.08, 10.3, 10.4, 10.5], "RPBE": [-1.2, 0.15, 9.6, 9.8, 10.0], "bonds_at_the_saddle": "H–H 0.76 Å", "log10_prefactor": 11.1}, {"step": "H2* + Cl* → HCl* + H*", "note": "Its top isn't a converged saddle, but is held where a learned potential's was.", "rev-vdW-DF2": [0.59, -3.0, -0.7, 0.8], "r²SCAN+rVV10": [0.64, 1.32, -2.9, -0.7, 0.9], "optB88-vdW": [0.64, 1.42, -3.9, -1.5, 0.2], "RPBE": [1.45, -4.2, -1.8, 0.0], "log10_prefactor": 11.0}]}, "the_precursor_alone": {"about": "One dose and purge of the precursor on the clean face at 400 °C, in rev-vdW-DF2's simulation.", "gases_given_off_less_taken_up_per_nm2": {"CoCl2(g)": -19, "Cl2(g)": 12, "AlCl3(g)": 7.5, "[CoCl2]2(g)": -4.4}, "left_on_each_nm2": {"Cl*": 8.8, "Co*": 0.31}, "doubt": "For its gases to leave at 400 °C, the model's crowding has to weaken their binding: Cl2's by at least 2.5 eV. On a real face they may stay, or react in another way.", "one_of_its_routes": "CoCl2(g) → Co(s) + Cl2(g)", "steps": [{"step": "CoCl2(g) → CoCl2*", "rev-vdW-DF2": [-3.05, 0.0, 1.3, 2.7, 3.5], "r²SCAN+rVV10": [-2.42, 0.0, 2.1, 3.2, 3.7], "optB88-vdW": [-2.95, 0.0, 1.7, 3.0, 3.6], "RPBE": [-1.76, 0.0, 3.7, 3.8, 3.8]}, {"step": "CoCl2* → CoCl* + Cl*", "values": "as above"}, {"step": "CoCl* → Co* + Cl*", "values": "as above"}, {"step": "2 Cl* → Cl2(g)", "note": "No minimum was found for Cl2*, whose pieces stand for it.", "rev-vdW-DF2": [4.8, 4.8, -34.6, -25.8, -19.7], "r²SCAN+rVV10": [5.37, 5.37, -40.6, -30.8, -23.9], "optB88-vdW": [4.77, 4.77, -34.2, -25.5, -19.4], "RPBE": [3.88, 3.88, -24.8, -17.8, -12.8], "log10_prefactor": 16.4}, {"step": "Co* → Co(s)", "values": "as above"}]}, "by_thermodynamics": {"about": "Each reactant's most favourable overall reaction by itself or with the film, whatever its rate, among the calculated solids and this network's gases, by rev-vdW-DF2's free energy at 300 °C.", "CoCl2": {"reaction": "4/3 CoAl(s) + [CoCl2]2(g) → 10/3 Co(s) + 2/3 [AlCl3]2(g)", "electronic energy, and free energy at 200, 300 and 400 °C with each gas at 1 bar, in eV": {"rev-vdW-DF2": [-4.67, -4.15, -4.04, -3.94], "r²SCAN+rVV10": [-4.08, -3.56, -3.46, -3.36], "optB88-vdW": [-4.69, -4.16, -4.06, -3.96], "RPBE": [-3.78, -3.26, -3.15, -3.05]}, "agreement": "The functionals agree on the sign at 300 °C, where they differ by up to 0.91 eV, or 25% of its mean size."}, "AlCl3": {"reaction": "AlCl3(g) → 1/2 [AlCl3]2(g)", "electronic energy, and free energy at 200, 300 and 400 °C with each gas at 1 bar, in eV": {"rev-vdW-DF2": [-0.63, -0.22, -0.14, -0.06], "r²SCAN+rVV10": [-0.72, -0.3, -0.23, -0.15], "optB88-vdW": [-0.65, -0.16, -0.08], "RPBE": [-0.46, -0.05, 0.03, 0.11]}}, "H2": "none"}, "decomposition_in_the_gas": {"method": "Single points in Gaussian bases in our DFT code, on PBE0-D3(BJ) structures, for the single steps that a search with the learned potential OrbMol-v2 found likeliest. Saddles have transition-state theory's rates, and bonds that break without one a ceiling, from rejoining at every collision. The rates are for 10 Pa of the vapour in 100 Pa of N2, and are forward ones alone, so less is lost where the products rejoin. Surfaces, chains and routes of several steps aren't counted, and can be far faster. Against 5 measured rates of silanes' and aluminium alkyls' eliminations at high pressure, the rates were off by a mean factor of 18.1 in ωB97M-V, 19.8 in PBE0-D3(BJ) and 86.0 in r²SCAN-D4. As free-energy barriers, in ωB97M-V, 8 differences between them of over 0.2 eV (0.68 on average) were 29% off, and 100% had the right sign. So ωB97M-V missed our pass mark (tenfold, with differences under 50% off and 85% right in sign). No transition metal's rate was checked, nor the slowing at low pressure. These rates aren't in the simulation.", "CoCl2": {"fastest_at_400_°C": "CoCl2 → CoCl + Cl", "doubts": ["The splitting of Co2Cl4 isn't counted as decomposition. In ωB97M-V, under 0.1% of the formula units in 10 Pa are single CoCl2 at 100 °C, and 99.2% at 400 °C. The total lacks their reactions with each other, and the oligomers' own channels."], "log10 of a ceiling on the calculated channels' forward rate per second at 200, 300 and 400 °C": {"ωB97M-V": [-34.8, -26.1, -20.5], "PBE0-D3(BJ)": [-35.9, -26.8, -21.1], "r²SCAN-D4": [-36.8, -27.6, -21.7], "ωB97M(2)": [-34.3, -25.6, -20.1], "CCSD(T)": [-36.7, -27.6, -21.9]}}, "AlCl3": {"fastest_at_400_°C": "AlCl3 → AlCl2 + Cl", "log10 of a ceiling on the calculated channels' forward rate per second at 200, 300 and 400 °C": {"ωB97M-V": [-40.4, -30.4, -24.0], "PBE0-D3(BJ)": [-38.6, -28.8, -22.6], "r²SCAN-D4": [-38.8, -29.1, -22.9], "ωB97M(2)": [-39.3, -29.6, -23.4], "CCSD(T)": [-39.3, -29.6, -23.4]}, "notes_on_the_results": {"doubts": ["The splitting of Al2Cl6 isn't counted as decomposition. In ωB97M-V, 0.134% of the formula units in 10 Pa are single AlCl3 at 100 °C, and 99.8% at 400 °C. The total lacks their reactions with each other, and the oligomers' own channels."]}}, "H2": {"fastest_at_400_°C": "H2 → 2 H", "log10 of a ceiling on the calculated channels' forward rate per second at 200, 300 and 400 °C": {"ωB97M-V": [-39.8, -31.6, -25.8], "PBE0-D3(BJ)": [-38.0, -30.1, -24.5], "r²SCAN-D4": [-39.4, -31.3, -25.6], "ωB97M(2)": [-39.8, -31.6, -25.8], "CCSD(T)": [-40.2, -31.9, -26.1]}}}}, "simulated_growth": {"about": "Simulated every 25 °C. Growth is the metal's atoms a nm² in the last cycle, and counts from 0.15. It's unlimited, as in chemical vapour deposition, if it's over 30 or if a dose of the precursor by itself still deposits over a quarter as much after 200 to 1,900 s of it, on the shared steps, which lack any traps or routes that this cycle's add. That deposit may then still be changing, by tenfold or more. What one reactant deposits otherwise is named at about that share, and etching is a net loss of the metal. Such rates assume an endless supply of gas. Self-limited growth needn't be saturated, since the cycle may clear the residues that stop a reactant by itself. A window is where growth is self-limited, the metal's share of the deposit is within 9 at.% of the film's, the precursor doesn't go on depositing with its residues, and no foreign solid is named. One is named only if it's favoured at the end of every dose (in unlimited growth, of the precursor's), among the elements and the incomplete set of compounds, nearly all binary, that were calculated. The face also has to hold over one atom a nm² of each of its foreign elements, even if only in whole ligands, so a solid may be favoured within a window too. Of several, the one that gains most for each of its atoms is named, though another may be more stable. All four functionals put every checked deposition from a halide, a carbonyl or RuO4 too far uphill, by about half of its enthalpy's mean size, so a lack of growth, or etching, may be false even where they agree.", "doubt": "For this halide the functionals may err downhill. rev-vdW-DF2's enthalpy of 1/2 [CoCl2]2(g) → Co(s) + Cl2(g) at 25 °C is 0.99 eV, 40% under ωB97M-V's 1.66 (which uses the metal's measured sublimation), and optB88-vdW's is near it. So their growth, above all by the precursor alone, may be false or begin too cold. Any metal from the precursor by itself grows at this compound face's rates, though it would soon cover the face, so such growth may be false. In rev-vdW-DF2 CoCl2's dose is over 10,000 times its vapour pressure at 50 to 225 °C, so it would probably just condense there. The model doesn't let it, so any growth there may be false. Near or below the simulated amounts of Cl*, DFT's layers rebuild the face or react, so their saturation is unsure, and a real face may go on reacting.", "rev-vdW-DF2": {"°C": [100, 150, 200, 250, 300, 350, 400], "Co in a cycle": [0, 0.012, 0.046, 0.38, 2.1, 5.0, 15], "Al in a cycle": [0, 0, 0, 0, 0, 0, 0], "Co from the precursor alone": [0, 0, 0, 0.029, 0.38, 2.8, 12], "at_225_°C_where_the_cycles_give_no_growth": {"left_on_each_nm2": {"Cl*": 8.7, "AlCl4*": 2.4, "H*": 1.3, "Co*": 0.059}, "most_limiting_step": "Cl* + H* → HCl*, in the dose and purge of H2. Its barrier on the bare face is 2.03 eV. Made ten times faster both ways, it raises the growth a few cycles later from 0.12 to 0.82, the most of 5 tried that pile up no residue. Over the last 20 of 200 more cycles the mean growth is 0.82 with that haste, and 0.12 without."}}, "r²SCAN+rVV10": {"outcomes": {"50 to 175 °C": "no growth of CoAl, with solid CoCl2 favoured", "200 to 250 °C": "no growth of CoAl", "275 to 600 °C": "self-limited growth, off the film's composition", "625 to 650 °C": "self-limited growth, off the film's composition; a dose converts or removes nearly all of the main solid within reach, so the amounts may depend on that assumed depth"}, "°C": [100, 150, 200, 250, 300, 350, 400], "Co in a cycle": [0, 0, 0.012, 0.094, 1.0, 1.5], "Al in a cycle": [0, 0, 0, 0, 0, 0, 0], "Co from the precursor alone": [0, 0, 0, 0, 0, 0, 0], "at_250_°C_where_the_cycles_give_no_growth": {"left_on_each_nm2": {"Cl*": 8.6, "H*": 4.1, "AlCl4*": 2.4}, "most_limiting_step": "Cl* + H* → HCl*, in the dose and purge of H2. Its barrier on the bare face is 2.31 eV. Made ten times faster both ways, it raises the growth a few cycles later from 0.094 to 0.73, the most of 5 tried that pile up no residue. Over the last 20 of 200 more cycles the mean growth is 0.73 with that haste, and 0.094 without."}}, "optB88-vdW": {"°C": [100, 150, 200, 250, 300, 350, 400], "Co in a cycle": [0, 0.011, 0.024, 0.15, 1.4, 2.5, 4.0], "Al in a cycle": [0, 0, 0, 0, 0, 0, 0], "Co from the precursor alone": [0, 0, 0, 0.0066, 0.065], "at_250_°C_where_the_cycles_give_no_growth": {"left_on_each_nm2": {"Cl*": 8.5, "AlCl4*": 2.4, "Co*": 0.1}, "most_limiting_step": "Cl* + H* → HCl*, in the dose and purge of H2. Its barrier on the bare face is 2.00 eV. Made ten times faster both ways, it raises the growth a few cycles later from 0.15 to 1.1, the most of 3 tried that pile up no residue. Over the last 20 of 200 more cycles the mean growth is 1.1 with that haste, and 0.15 without."}}, "RPBE": {"outcomes": {"50 to 300 °C": "no growth of CoAl", "325 to 500 °C": "self-limited growth, off the film's composition", "525 to 575 °C": "etching", "600 to 650 °C": "etching; a dose converts or removes nearly all of the main solid within reach, so the amounts may depend on that assumed depth"}, "°C": [100, 150, 200, 250, 300, 350, 400], "Co in a cycle": [0, 0, 0.029, 0.028, 0.088, 0.75, 2.0], "Al in a cycle": [0, 0, 0, 0, 0, 0, 0], "Co from the precursor alone": [-0.088, 0, 0, 0, 0, 0, 0], "at_300_°C_where_the_cycles_give_no_growth": {"left_on_each_nm2": {"Cl*": 4.2, "Co*": 1.3}, "most_limiting_step": "Cl* + H* → HCl*, in the dose and purge of H2. Its barrier on the bare face is 1.85 eV. Made ten times faster both ways, it raises the growth a few cycles later from 0.088 to 0.69, the most of 3 tried that pile up no residue. Over the last 20 of 200 more cycles the mean growth is 0.69 with that haste, and 0.088 without."}}, "rev-vdW-DF2, if every adsorbate crowds every other": {"50 °C": "no growth of CoAl, with solid CoCl2 favoured", "75 °C": "no growth of CoAl", "100 to 125 °C": "no growth of CoAl, with solid CoCl2 favoured", "150 to 250 °C": "no growth of CoAl", "275 °C": "unlimited growth, off the film's composition, with solid CoCl2 favoured", "300 to 650 °C": "unlimited growth, off the film's composition"}, "rev-vdW-DF2, if a metal atom can join or leave the film with one halogen, as at a kink": {"50 to 75 °C": "no growth of CoAl, with solid CoCl2 favoured", "100 to 200 °C": "no growth of CoAl", "225 to 275 °C": "unlimited growth, off the film's composition, with solid CoCl2 favoured", "300 to 650 °C": "unlimited growth, off the film's composition"}}, "one_simulated_cycle": {"about": "Cycle 3 of rev-vdW-DF2's simulation at 275 °C, on each nm². Only the largest amounts are given.", "doses": [{"dose": "CoCl2", "gases_given_off_less_taken_up": {"[CoCl2]2(g)": -0.51, "CoCl2(g)": -0.16, "Cl2(g)": 0.098, "HCl(g)": 0.078, "H2(g)": 0.0064}, "left_after_its_purge": {"Cl*": 8.8, "AlCl4*": 2.4, "Co*": 0.1}, "change_in_solids": {"Co(s)": 1.2}}, {"dose": "AlCl3", "gases_given_off_less_taken_up": {}, "left_after_its_purge": {"Cl*": 8.8, "AlCl4*": 2.4, "Co*": 0.1}, "change_in_solids": {}}, {"dose": "H2", "gases_given_off_less_taken_up": {"HCl(g)": 2.1}, "left_after_its_purge": {"Cl*": 6.7, "AlCl4*": 2.4, "H*": 0.1, "Co*": 0.1}, "change_in_solids": {}}]}, "simulated_window_up_to_400_°C": {"rev-vdW-DF2": "none", "r²SCAN+rVV10": "none", "optB88-vdW": "none", "RPBE": "none", "agreement": "No functional has one.", "rev-vdW-DF2, if every adsorbate crowds every other": "none", "rev-vdW-DF2, if a metal atom can join or leave the film with one halogen, as at a kink": "none", "self-limited growth, without the window's other conditions": {"rev-vdW-DF2": "250 to 300 °C", "r²SCAN+rVV10": "275 to 400 °C", "optB88-vdW": "275 to 375 °C", "RPBE": "325 to 400 °C"}}}